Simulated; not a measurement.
{"formula": "C23H38N2O", "space_group": "C2", "property": "spin–orbit splittings at the band edges", "method": {"name": "r²SCAN with spin–orbit coupling", "program": "dft", "known_error": "In our tests on 11 semiconductors with no atom heavier than tellurium, r²SCAN's split-off energies were typically 5% under the measured ones (in Carrier and Wei, arXiv:cond-mat/0403409), while its gaps are usually too narrow, and its spin splittings have had only one test against measurement (Sakano et al., arXiv:1205.3005)."}, "notes": ["The bands, and so the gap, were made self-consistent with spin–orbit coupling, with no atom moved.", "Coordinates of k are in the reciprocal axes of the conventional cell.", "The remaining notes are on the crystal's structure and ground state.", "In a crystal of molecules, the gap in r²SCAN+rVV10 was typically 35 to 45% narrower than by G₀W₀ in our tests."], "values": {"r²SCAN_gap_without_the_coupling_eV": 4.76, "r²SCAN_gap_with_the_coupling_eV": 4.76, "valence_top_at": "zone-boundary point k = (1, 0, −1)", "conduction_bottom_at": "Γ", "valence_spin_splitting_meV": 0, "valence_spin_splitting_coefficient_α_eV_Å": "under 0.05", "conduction_spin_splitting_meV": 0, "conduction_spin_splitting_coefficient_α_eV_Å": "under 0.05"}, "structure": {"cell": {"a": 13.383, "b": 6.297, "c": 13.755, "beta": 120.89}, "sites": [["C", "2a", 0, 0, 0], ["C", "4c", 0.0035, 0.3492, 0.9462], ["C", "4c", 0.0159, 0.0343, 0.1841], ["C", "4c", 0.0352, 0.9815, 0.6793], ["C", "4c", 0.0514, 0.3398, 0.7404], ["C", "4c", 0.0551, 0.3136, 0.3812], ["C", "4c", 0.077, 0.1109, 0.789], ["C", "4c", 0.0875, 0.0792, 0.3842], ["C", "4c", 0.133, 0.0376, 0.302], ["C", "4c", 0.1896, 0.8186, 0.3236], ["C", "4c", 0.1998, 0.069, 0.8851], ["C", "4c", 0.2208, 0.2009, 0.3095], ["H", "4c", 0.0043, 0.8675, 0.8408], ["H", "4c", 0.0376, 0.8102, 0.6935], ["H", "4c", 0.0299, 0.342, 0.4441], ["H", "4c", 0.0348, 0.4514, 0.791], ["H", "4c", 0.0609, 0.456, 0.1172], ["H", "4c", 0.0852, 0.0166, 0.6385], ["H", "4c", 0.0896, 0.4009, 0.9649], ["H", "4c", 0.1265, 0.422, 0.401], ["H", "4c", 0.127, 0.3995, 0.7384], ["H", "4c", 0.1343, 0.6978, 0.3292], ["H", "4c", 0.1466, 0.0183, 0.4695], ["H", "4c", 0.1873, 0.3628, 0.2921], ["H", "4c", 0.2024, 0.7747, 0.2539], ["H", "4c", 0.2129, 0.8982, 0.9014], ["H", "4c", 0.2168, 0.1451, 0.9636], ["H", "4c", 0.201, 0.6988, 0.6059], ["H", "4c", 0.2473, 0.1631, 0.2484], ["H", "4c", 0.2654, 0.127, 0.8669], ["H", "4c", 0.2741, 0.8156, 0.4022], ["O", "2a", 0, 0.8048, 0], ["N", "4c", 0.0178, 0.1274, 0.0889]], "relaxed_in": "r²SCAN+rVV10", "starting_structure": "a measured one from the Crystallography Open Database"}, "ground_state": {"method": "r²SCAN+rVV10", "program": "dft", "energy_above_hull_meV_per_atom": 92, "magnetic_order": "none"}, "notes_on_the_results": {"notes": ["Without the coupling, neither edge is a threefold level that lies clear of the other bands, so no split-off energy is given.", "Spins at the valence edge: the band's two branches lie within 1 meV of each other. Near the zone-boundary point k = (1, 0, −1) they have no splitting that is linear in k, or one with a coefficient under 0.05 eV Å.", "Spins at the conduction edge: the band's two branches lie within 1 meV of each other. Near Γ they have no splitting that is linear in k, or one with a coefficient under 0.05 eV Å.", "The remaining notes are on the crystal's structure and ground state.", "Its volume ends 5% smaller than in the measured structure from which it began. The calculation leaves out thermal and zero-point expansion."]}, "run_times": {"this_property": ["r²SCAN single point, 2 runs (64 atoms): 22 s (100 k-points) and 26 s (25 k-points) on 16 vCPUs.", "r²SCAN single point with band energies, 2 runs (64 atoms, 25 k-points): 13 s (bands at 10 k-points) and 26 s (bands at 64 k-points) on 16 vCPUs (AMD EPYC).", "r²SCAN+SOC single point with band energies (64 atoms, 25 k-points, with a search for the band edges over many further k-points): 88 s on 16 vCPUs (AMD EPYC).", "Together these used 47 vCPU-minutes."]}}